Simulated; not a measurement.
{"formula": "Ba2BiIrO6", "space_group": "P-1", "property": "shifts of the vibrations at Γ with pressure", "method": {"name": "harmonic modes at Γ, from force constants by displacements in r²SCAN, in cells with 1% less and more volume, with the shape and atoms relaxed, in the same magnetic order", "program": "The DFT code, with our own scripts for the modes and their slopes", "known_error": "We haven't tested a magnet's slopes against measurement, but in 14 insulators without moments, half of 62 measured slopes, all under 10 cm⁻¹ per GPa, were met within 0.4."}, "notes": ["A Grüneisen parameter is −d ln ν/d ln V, and a slope is that times the frequency over the bulk modulus, both at zero pressure and 0 K.", "In our tests, two codes' Grüneisen parameters differed by up to 0.15 for lines above 170 cm⁻¹, and mostly by up to 0.4 for those from 90 to 150, and none under 90 was compared. For a line near 90 cm⁻¹ that pressure softens fast, they were −5.9 and −4.4.", "Polar modes are taken at their transverse frequencies.", "Wavevectors q are in the reciprocal axes of the conventional cell.", "The vibrations are calculated without spin–orbit coupling, which can shift them with such heavy atoms.", "The remaining notes are on the crystal's structure and ground state.", "The crystal's structure is within 0.1 Å of space group R-3.", "The magnetic orders were compared without spin–orbit coupling, which is strong on Ir, and can change which is lowest.", "r²SCAN can choose the wrong magnetic order, or give one to a crystal that really has none."], "caution": "Some of these results are doubtful; see the notes after them.", "values": {"highest_mode_slope_cm-1_per_GPa": 5.4, "highest_mode_gruneisen_parameter": 1.06, "least_gruneisen_parameter_of_modes_from_50_cm-1": 0.13, "modes": [{"frequency_cm-1": 58, "symmetry": "Ag", "allowed_in": "Raman", "gruneisen_parameter": 5.8, "slope_cm-1_per_GPa": 2.4, "kinetic_energy_and_motion": "O 93%; turns IrO₆ groups"}, {"frequency_cm-1": 66, "symmetry": "Ag", "allowed_in": "Raman", "gruneisen_parameter": 3.8, "slope_cm-1_per_GPa": 1.8, "kinetic_energy_and_motion": "O 93%; turns IrO₆ groups"}, {"frequency_cm-1": 95, "symmetry": "Au", "allowed_in": "infrared", "gruneisen_parameter": 4.7, "slope_cm-1_per_GPa": 3.3, "kinetic_energy_and_motion": "Ba 58%, Ir 23%, O 17%"}, {"frequency_cm-1": 98, "symmetry": "Ag", "allowed_in": "Raman", "gruneisen_parameter": 2.9, "slope_cm-1_per_GPa": 2.1, "kinetic_energy_and_motion": "Ba 99%"}, {"frequency_cm-1": 106, "symmetry": "Au", "allowed_in": "infrared", "gruneisen_parameter": 2.7, "slope_cm-1_per_GPa": 2.1, "kinetic_energy_and_motion": "Ba 61%, Bi 21%"}, {"frequency_cm-1": 106, "symmetry": "Au", "allowed_in": "infrared", "gruneisen_parameter": 2.8, "slope_cm-1_per_GPa": 2.2, "kinetic_energy_and_motion": "Ba 61%, Bi 23%"}, {"frequency_cm-1": 107, "symmetry": "Ag", "allowed_in": "Raman", "gruneisen_parameter": 2.9, "slope_cm-1_per_GPa": 2.3, "kinetic_energy_and_motion": "Ba 92%"}, {"frequency_cm-1": 109, "symmetry": "Ag", "allowed_in": "Raman", "gruneisen_parameter": 2.9, "slope_cm-1_per_GPa": 2.3, "kinetic_energy_and_motion": "Ba 93%"}, {"frequency_cm-1": 120, "symmetry": "Au", "allowed_in": "infrared", "gruneisen_parameter": 5.0, "slope_cm-1_per_GPa": 4.5, "kinetic_energy_and_motion": "Bi 66%, O 19%"}, {"frequency_cm-1": 125, "symmetry": "Au", "allowed_in": "infrared", "gruneisen_parameter": 5.2, "slope_cm-1_per_GPa": 4.8, "kinetic_energy_and_motion": "Bi 51%, O 26%, Ir 20%"}, {"frequency_cm-1": 126, "symmetry": "Au", "allowed_in": "infrared", "gruneisen_parameter": 5.3, "slope_cm-1_per_GPa": 4.9, "kinetic_energy_and_motion": "Bi 49%, O 27%, Ir 21%"}, {"frequency_cm-1": 144, "symmetry": "Ag", "allowed_in": "Raman", "gruneisen_parameter": 3.7, "slope_cm-1_per_GPa": 3.9, "kinetic_energy_and_motion": "O 99%; turns IrO₆ groups"}, {"frequency_cm-1": 229, "symmetry": "Au", "allowed_in": "infrared", "gruneisen_parameter": 0.75, "slope_cm-1_per_GPa": 1.2, "kinetic_energy_and_motion": "O 98%; bends IrO₆ groups"}, {"frequency_cm-1": 235, "symmetry": "Au", "allowed_in": "infrared", "gruneisen_parameter": 0.63, "slope_cm-1_per_GPa": 1.1, "kinetic_energy_and_motion": "O 99%; bends IrO₆ groups"}, {"frequency_cm-1": 250, "symmetry": "Au", "allowed_in": "infrared", "gruneisen_parameter": 1.29, "slope_cm-1_per_GPa": 2.4, "kinetic_energy_and_motion": "O 99%; bends IrO₆ groups"}, {"frequency_cm-1": 283, "symmetry": "Au", "allowed_in": "infrared", "gruneisen_parameter": 0.13, "slope_cm-1_per_GPa": 0.3, "kinetic_energy_and_motion": "O 68%, Ir 30%; bends IrO₆ groups"}, {"frequency_cm-1": 285, "symmetry": "Ag", "allowed_in": "Raman", "gruneisen_parameter": 0.84, "slope_cm-1_per_GPa": 1.7, "kinetic_energy_and_motion": "O 100%; bends IrO₆ groups"}, {"frequency_cm-1": 303, "symmetry": "Au", "allowed_in": "infrared", "gruneisen_parameter": 0.7, "slope_cm-1_per_GPa": 1.6, "kinetic_energy_and_motion": "O 68%, Ir 30%; bends IrO₆ groups"}, {"frequency_cm-1": 307, "symmetry": "Au", "allowed_in": "infrared", "gruneisen_parameter": 0.61, "slope_cm-1_per_GPa": 1.4, "kinetic_energy_and_motion": "O 70%, Ir 29%; bends IrO₆ groups"}, {"frequency_cm-1": 312, "symmetry": "Ag", "allowed_in": "Raman", "gruneisen_parameter": 1.03, "slope_cm-1_per_GPa": 2.4, "kinetic_energy_and_motion": "O 100%; bends IrO₆ groups"}, {"frequency_cm-1": 322, "symmetry": "Ag", "allowed_in": "Raman", "gruneisen_parameter": 0.84, "slope_cm-1_per_GPa": 2.0, "kinetic_energy_and_motion": "O 100%; bends IrO₆ groups"}, {"frequency_cm-1": 396, "symmetry": "Au", "allowed_in": "infrared", "gruneisen_parameter": 2.77, "slope_cm-1_per_GPa": 8.0, "kinetic_energy_and_motion": "O 86%; stretches Ir–O antisymmetrically"}, {"frequency_cm-1": 410, "symmetry": "Ag", "allowed_in": "Raman", "gruneisen_parameter": 4.45, "slope_cm-1_per_GPa": 13.4, "kinetic_energy_and_motion": "O 100%; stretches Ir–O antisymmetrically"}, {"frequency_cm-1": 412, "symmetry": "Au", "allowed_in": "infrared", "gruneisen_parameter": 2.86, "slope_cm-1_per_GPa": 8.6, "kinetic_energy_and_motion": "O 89%; stretches Ir–O antisymmetrically"}, {"frequency_cm-1": 418, "symmetry": "Au", "allowed_in": "infrared", "gruneisen_parameter": 2.43, "slope_cm-1_per_GPa": 7.5, "kinetic_energy_and_motion": "O 89%; stretches Ir–O antisymmetrically"}, {"frequency_cm-1": 429, "symmetry": "Ag", "allowed_in": "Raman", "gruneisen_parameter": 2.73, "slope_cm-1_per_GPa": 8.6, "kinetic_energy_and_motion": "O 100%; stretches Ir–O antisymmetrically"}, {"frequency_cm-1": 692, "symmetry": "Ag", "allowed_in": "Raman", "gruneisen_parameter": 1.06, "slope_cm-1_per_GPa": 5.4, "kinetic_energy_and_motion": "O 100%; stretches Ir–O symmetrically"}], "bulk_modulus_GPa": 137, "percent_change_of_axes_for_1_percent_of_volume": {"a": 0.37, "b": 0.38, "c": 0.38}}, "structure": {"cell": {"a": 5.953, "b": 5.959, "c": 5.962, "alpha": 60.95, "beta": 60.95, "gamma": 60.96}, "sites": [["Ba", "2i", 0.2514, 0.2514, 0.2515], ["Bi", "1a", 0, 0, 0], ["Ir", "1h", 0.5, 0.5, 0.5], ["O", "2i", 0.2287, 0.3105, 0.7301], ["O", "2i", 0.265, 0.7761, 0.687], ["O", "2i", 0.3132, 0.7272, 0.2241]], "relaxed_in": "r²SCAN", "starting_structure": "a calculated one from the Materials Project"}, "ground_state": {"method": "r²SCAN", "program": "dft", "energy_above_hull_meV_per_atom": 20, "magnetic_order": "antiferromagnetic"}, "notes_on_the_results": {"notes": ["Those differ slightly, which adds to the error of any difference between the runs, and can by itself fail a check.", "Its harmonic spectrum, by frozen waves, has a mode of 468i cm⁻¹ at q = (1/2, 1/2, 1/2), so the crystal may distort at 0 K, and all of this is for the undistorted structure. In a magnet with a gap, an imaginary mode of over half the spectrum's highest frequency may mean that the electrons' calculated state is itself unstable, or nearly so, to another order of charges or orbitals. Its size may then be far off, and it needn't show that the real crystal distorts.", "The remaining notes are on the crystal's structure and ground state.", "Without a U, the gap in r²SCAN of a compound with moments on an open d shell can be several times too narrow."]}, "run_times": {"this_property": ["r²SCAN relaxation in a fixed cell, 11 runs (20 atoms, 126 k-points, spin-polarised): from 32 s (1 step) to 2.1 min (6 steps) on 16 vCPUs (AMD EPYC), summing to 13 min.", "r²SCAN finite-difference Γ-point phonons with their ground state (20 atoms, 126 k-points, spin-polarised): 38 min on 16 vCPUs (AMD EPYC).", "r²SCAN finite-difference Γ-point phonons with their ground state, 3 runs (20 atoms, 500 k-points, spin-polarised): 3.4 to 3.6 h each on 16 vCPUs (AMD EPYC), summing to 10 h.", "Together these used 181 vCPU-hours."]}}